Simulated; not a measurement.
{"formula": "Ti3Ir2Pd", "space_group": "P4/mmm", "property": "magnetic ground state among collinear orders", "method": {"name": "r²SCAN", "program": "dft", "known_error": "On metals with no moment on V to Ni or in an f shell in our tests, it told rightly whether a magnet has a net moment or is an antiferromagnet in 4 of 7, gave moments to 7 of 18 that have no magnetic order, and made weak magnets' moments several times too large. Its competing phases and elements may have used any of our builds. Put on one zero, their energies agreed within 0.13 meV per atom in nine of ten, but about one magnetic run in fifty ended in another state."}, "notes": ["The moments are spins alone, and a site's is that within a sphere whose radius is about 0.4 of its atom's shortest bond.", "A label such as Ti1 counts that element's sites, in the structure's order.", "The values with spin–orbit coupling rest on a further run, with no atom moved and the spins started along c. All the others leave it out.", "The polarisation is averaged over about 0.1 eV.", "r²SCAN can give a metal moments that are too large, or that the real one lacks, and can choose the wrong order."], "caution": "Some of these results are doubtful; see the notes after them.", "structure": {"cell": {"a": 2.912, "c": 10.711}, "sites": [["Ti", "1a", 0, 0, 0], ["Ti", "2g", 0, 0, 0.323], ["Ir", "2h", 0.5, 0.5, 0.1575], ["Pd", "1d", 0.5, 0.5, 0.5]], "relaxed_in": "r²SCAN", "starting_structure": "a calculated one from the Alexandria database"}, "values": {"magnetic_order": "ferromagnetic", "kind_of_order_is_decided_in_this_method": true, "net_moment_μB_per_formula_unit": 1.39, "magnetisation_T": 0.18, "site_moments_μB": {"Ti1": -0.1, "Ti2": 0.57, "Pd": 0.03}, "spin_polarisation_at_fermi_level_percent": 27, "with_spin_orbit": {"sizes_of_spin_moments_μB": {"Ti": {"from": 0.13, "to": 0.56}}, "net_spin_moment_μB_per_formula_unit": 1.33}, "without_it_on_the_same_k_points": {"sizes_of_spin_moments_μB": {"Ti": {"from": 0.13, "to": 0.56}}, "net_spin_moment_μB_per_formula_unit": 1.33}, "list_of_orders": [{"order": "parallel spins", "energy_meV_per_magnetic_atom": 0}, {"order": "spins opposed in none of the Ti2–Ti2 pairs at 2.92 Å, all at 3.78 Å and none at 6.90 Å", "energy_meV_per_magnetic_atom": 3.4}, {"order": "spins opposed in none of the Ti2–Ti2 pairs at 2.92 Å, none at 3.78 Å and all at 6.90 Å", "energy_meV_per_magnetic_atom": 6.1}, {"order": "spins opposed in none of the Ti2–Ti2 pairs at 2.92 Å, all at 3.78 Å and all at 6.90 Å", "energy_meV_per_magnetic_atom": 7.1}]}, "ground_state": {"method": "r²SCAN", "program": "dft", "energy_above_hull_meV_per_atom": 19}, "notes_on_the_results": {"notes": ["By their coarse meshes of k-points, the list's energies can be several meV off.", "This is the lowest state found from 14 collinear starts. The list's distances and energies, per magnetic atom, are from rougher runs with fewer k-points, on the structure relaxed from parallel spins. With the two compared states relaxed and with the full k-points, the best other state lies 4.5 meV per magnetic atom higher. The list leaves out further states, from +16.3 up. The atoms that count as magnetic here are 2/3 of the Ti."]}}